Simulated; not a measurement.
{"formula": "ZnO", "space_group": "R3m", "property": "quasiparticle band gap", "method": {"name": "G₀W₀ from r²SCAN with the DFT code's correction for the incomplete basis and the self-energy's off-diagonal terms, without phonons or spin–orbit coupling, but for the values that name the coupling", "program": "The DFT code, with the basis correction and the off-diagonal terms from", "known_error": "In our tests on 8 compounds of Zn, G₀W₀ from r²SCAN with the basis correction and the self-energy's diagonal alone missed 4 measured band gaps by 0.3 eV on average (by 11% in the median) and by 0.6 at worst, and was too wide in 3 and too narrow in 1. It lay from 0.13 eV below to 1.20 eV above the 4 measured optical gaps, which excitons can lower, and differed from them by 18% in the median. Spin–orbit coupling was included in those tests. This record also has the off-diagonal terms, which usually narrow the gaps of Zn's oxides. With them and with spin–orbit coupling, in 3 compounds of Zn, G₀W₀ from r²SCAN missed 3 measured band gaps by 0.2 eV on average (by 9% in the median) and by 0.3 at worst, and was too wide in 2 and too narrow in 1."}, "notes": ["For the gap with spin–orbit coupling, each band edge is moved as the coupling moves it in r²SCAN.", "Excitons absorb light below this gap: by some tens of meV in a covalent semiconductor, by up to several tenths of an eV in an oxide, and by 1 to 4 eV where molecular ions or separate groups, such as NO₂⁻ or VO₄³⁻, hold them."], "values": {"band_gap_eV": 3.02, "gap_type": "direct", "valence_top_at": "Γ", "conduction_bottom_at": "Γ", "least_direct_gap_eV": 3.02, "numerical_error_eV": 0.27, "quasiparticle_weight_at_valence_top": 0.75, "quasiparticle_weight_at_conduction_bottom": 0.82, "gap_between_the_same_states_in_r²SCAN_eV": 1.18, "gap_between_the_same_states_with_bare_exchange_eV": 10.9, "band_gap_with_spin_orbit_eV": 2.99, "least_direct_gap_with_spin_orbit_eV": 2.99}, "measured": ["Measured on ZnO (phase not stated): band gap 3.4 eV (intrinsic, undoped).", "Measured on ZnO (wurtzite, P63mc): band gap 3.37 eV (bulk).", "Measured on ZnO (hexagonal): band gap 3.2 eV (300 K, direct).", "Measured on ZnO (P63mc): band gap 3.4 eV (298 K).", "Measured on ZnO (phase not stated): band gap 3.37 eV (intrinsic ZnO).", "Measured on ZnO (P63mc): band gap 3.2 eV (300 K)."], "structure": {"cell": {"a": 3.226, "c": 31.421}, "sites": [["Zn", "3a", 0, 0, 0], ["Zn", "3a", 0, 0, 0.1666], ["Zn", "3a", 0, 0, 0.4167], ["Zn", "3a", 0, 0, 0.5832], ["O", "3a", 0, 0, 0.0629], ["O", "3a", 0, 0, 0.2294], ["O", "3a", 0, 0, 0.4795], ["O", "3a", 0, 0, 0.6461]], "relaxed_in": "r²SCAN", "starting_structure": "a calculated one from the Open Quantum Materials Database"}, "ground_state": {"method": "r²SCAN", "program": "dft", "energy_above_hull_meV_per_atom": 0, "band_gap_eV": 1.18, "magnetic_order": "none"}, "notes_on_the_results": {"notes": ["On 392 k-points, with the screening and the empty bands cut off at 100 eV, G₀W₀'s gap is an unconverged 2.45 eV between the two states that form the edges with the basis correction, but before the bands mix. Extrapolating the mesh, from 128 and 392 points, changes that by +0.01 eV. The DFT code's own correction for the incomplete basis, taken from two further runs on that finer mesh, one without it and one with it and with the program's own choice of bands and screening cutoff, changes it by +0.67 eV. The self-energy's off-diagonal terms, which let the bands mix, are from one more run on that mesh, and change the gap by −0.12 eV. The numerical error is about ±0.27 eV, mostly from the basis. The basis's share of that error isn't measured for this crystal, but is taken as 40% of the correction, and at least 0.25 eV. That of the mixing isn't estimated, and is left out.", "G₀W₀ more than doubles r²SCAN's gap, so it depends more than usual on that start. In our tests on 14 such crystals (with an extrapolated basis), a start from HSE06 gave 0.1 to 1.3 eV more, with a median of 0.45.", "Where r²SCAN mixes Zn's filled 3d levels into the valence top, the off-diagonal terms can undo part of that and raise the top, though no second code has checked by how much.", "The weights Z, the gaps between the same states and any remark on the bands' order are for the states before they mix.", "The compact d levels of Zn converge very slowly with the basis in GW, so where they form a band edge, the gap rests on the DFT code's correction for that basis, and may be off by a few tenths of an eV. Its accuracy isn't established for Zn, where the error may be larger.", "The quasiparticle equation is linearised, but for the off-diagonal terms' effect, which is the difference between its roots with and without them. The weights Z are from the runs without the basis correction.", "The DFT code gives the quasiparticle levels and their correction for the basis, and our own scripts extrapolate them in k-points and interpolate them onto a denser mesh of k-points."]}, "run_times": {"this_property": ["G₀W₀@r²SCAN quasiparticle energies with their ground state, 2 runs (8 atoms, 250 bands, 100 eV screening cutoff): 22 s (64 k-points) and 2.1 min (128 k-points) on 4 vCPUs (Intel Xeon).", "G₀W₀@r²SCAN quasiparticle energies with their ground state (8 atoms, 392 k-points, 250 bands, 100 eV screening cutoff): 71 s on 60 vCPUs (Intel Xeon).", "r²SCAN single point with band energies, 2 runs (8 atoms, 98 k-points): 6 s (bands at 16 k-points) and 7 s (bands at 44 k-points) on 4 vCPUs (Intel Xeon).", "G₀W₀@r²SCAN quasiparticle energies without the basis correction, with their ground state (8 atoms, 392 k-points, 250 bands, 100 eV screening cutoff): 18 min on 4 vCPUs (Intel Xeon).", "G₀W₀@r²SCAN quasiparticle energies with the basis correction, with their ground state (8 atoms, 392 k-points, 176 bands, 100 eV screening cutoff): 20 min on 4 vCPUs (Intel Xeon).", "G₀W₀@r²SCAN quasiparticle energies with the basis correction and off-diagonal terms, with their ground state (8 atoms, 392 k-points, 176 bands, 100 eV screening cutoff): 39 min on 4 vCPUs (Intel Xeon).", "r²SCAN+SOC single point with band energies (8 atoms, 98 k-points, with a search for the band edges over many further k-points): 10 s on 16 vCPUs (Intel Xeon).", "Together these used 6.6 vCPU-hours."]}}